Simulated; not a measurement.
{"formula": "InSe", "space_group": "R3m", "property": "spin–orbit splittings at the band edges", "method": {"name": "r²SCAN with spin–orbit coupling", "program": "dft", "known_error": "In our tests on 11 semiconductors with no atom heavier than tellurium, r²SCAN's split-off energies were typically 5% under the measured ones (in Carrier and Wei, arXiv:cond-mat/0403409), while its gaps are usually too narrow, and its spin splittings have had only one test against measurement (Sakano et al., arXiv:1205.3005)."}, "notes": ["The bands, and so the gap, were made self-consistent with spin–orbit coupling, with no atom moved.", "Coordinates of k are in the reciprocal axes of the conventional cell."], "caution": "The crystal's structure or ground state is in some doubt; see the notes after the results.", "structure": {"cell": {"a": 4.019, "c": 25.252}, "sites": [["In", "3a", 0, 0, 0], ["In", "3a", 0, 0, 0.1103], ["Se", "3a", 0, 0, 0.2832], ["Se", "3a", 0, 0, 0.4938]], "relaxed_in": "r²SCAN+rVV10", "starting_structure": "a calculated one from the Materials Project"}, "values": {"r²SCAN_gap_without_the_coupling_eV": 0.84, "r²SCAN_gap_with_the_coupling_eV": 0.81, "valence_top_at": "zone-boundary point k = (0, 0, 1.5)", "conduction_bottom_at": "zone-boundary point k = (0, 0, 1.5)", "valence_spin_splitting_meV": 1, "valence_spin_splitting_coefficient_α_eV_Å": 0.06, "conduction_spin_splitting_meV": 0, "conduction_spin_splitting_coefficient_α_eV_Å": "under 0.05"}, "measured": ["Measured: band gap 1.32 eV (rhombohedral, indirect).", "Measured: band gap 1.25 eV (γ, single crystal, 298 K, PL peak energy, exfoliated multilayer flake about 20 nm thick, photoluminescence).", "Measured: band gap 1.26 eV (300 K, Photoluminescence)."], "ground_state": {"method": "r²SCAN+rVV10", "program": "dft", "energy_above_hull_meV_per_atom": 0, "magnetic_order": "none"}, "notes_on_the_results": {"notes": ["Without the coupling, neither edge is a threefold level that lies clear of the other bands, so no split-off energy is given.", "Spins at the valence edge: the band's two branches lie within 1 meV of each other. Near the zone-boundary point k = (0, 0, 1.5) they part by 2αk, with a linear coefficient α of 0.06 eV Å across [0 0 1] and next to nothing along it. The spins circle round the point at right angles to k, in Rashba's pattern. Their component along any one axis makes up at most 50% of their squared length, with each direction of k weighted by its splitting squared.", "Spins at the conduction edge: the band's two branches lie within 1 meV of each other. Near the zone-boundary point k = (0, 0, 1.5) they have no splitting that is linear in k, or one with a coefficient under 0.05 eV Å.", "The remaining notes are on the crystal's structure and ground state.", "At its size, the gap in r²SCAN+rVV10 is typically 20 to 40% too narrow, by our tests, and can be under half the real one."]}, "run_times": {"this_property": ["r²SCAN single point, 2 runs (4 atoms): 4 s (100 k-points) and 7 s (392 k-points) on 4 vCPUs (AMD EPYC).", "r²SCAN single point with band energies, 2 runs (4 atoms, 242 k-points): 9 s (bands at 16 k-points) and 15 s (bands at 150 k-points) on 4 vCPUs (AMD EPYC).", "r²SCAN+SOC single point with band energies (4 atoms, 196 k-points, with a search for the band edges): 15 s on 16 vCPUs (AMD EPYC).", "Together these used 6.3 vCPU-minutes."]}}